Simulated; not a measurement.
{"series": "the step X• + H₂ → X–H + H (X is the site's own atom), at the dangling bonds in a stack of HfO₂ on Si(001)", "what_changes": "the site", "about": "These values are gathered from the members' own records, and the series may have further members that aren't given here. A pair of members is compared in the methods that have both. The methods disagree on it if two put it in opposite orders, each by more than any stated margin, and it's otherwise too close to tell if one is within that margin. Signs are counted likewise. A percentage is null where the mean size is within the margin. Agreement between methods doesn't show that they're right.", "quantities": [{"quantity": "the barrier from the start, in eV", "methods_and_checks": ["Plane-wave PAW DFT, with waves that fade out about a cutoff of 510 eV and end at 561, the one k-point (¼, ¼, ¼) and 0.01 eV of Gaussian smearing. A learned potential proposed each route, and r²SCAN and HSE06 each relaxed its ends and its elastic band, unless a member's note says otherwise. The other hybrids are single points on HSE06's path, and the other functionals on r²SCAN's. Each member has its own lowest route, so the partner atoms can differ, as well as what the series changes. A route has a start and an end. Each is this route's own local minimum, with the reactants or the products side by side, and their lowest form can lie well under it. A site alone was relaxed once from the clean stack's structure, with no search for lower forms. Against 10 measured activation energies of H₂'s reaction with dangling bonds and of the H's loss, with zero-point terms, HSE06 was 0.35 eV off on average (16% of their size). That missed our marks, but beat predicting no change between like cases. The others' mean misses were: HISS 0.36 eV (17%), r²SCAN 0.39 eV (18%). At the Si and Ge of a channel, its barriers counted from H₂ in the gas were on average 0.33 eV too low (21%), and its energies to free an H atom 0.48 eV too high (18%). Some of the measured barriers count from H₂ dissolved in the oxide, which could move that first error by 0.1 eV (6%) either way. Those are all in Si, SiGe, SiC or SiO₂, and no other material's, passivant's or step's energy was checked."], "members": [{"member": "a dangling bond on Si, backed by three Si, at H111, 0.6 Å into the Si from interface 1, the upper (001) face of Si under HfO₂", "note": "In HSE06 and r²SCAN the H that is given off ends bonded to Si99 and Si100, and not as a free atom.", "HSE06": 1.02, "HISS": 1.1, "LC-ωPBE": 1.08, "r²SCAN": 1.03, "r²SCAN+rVV10": 1.03, "RPBE": 1.02}, {"member": "a dangling bond on Si, backed by three Si, at H124, 0.7 Å into the Si from interface 2, the lower (001) face of Si under HfO₂", "note": "In HSE06 the step between the relaxed ends differs from its name, as Si6–Si14 also breaks. In HSE06 and r²SCAN the H that is given off ends bonded to Si6 and Hf169, and not as a free atom. The two paths differ in whether Si6–Si14 changes, so some of the functionals' spread may come from that.", "HSE06": 0.85, "HISS": 0.86, "LC-ωPBE": 0.83, "r²SCAN": 0.88, "r²SCAN+rVV10": 0.91, "RPBE": 0.96}, {"member": "a dangling bond on Si, backed by two Si and one O, at H113, 0.4 Å into the Si from interface 1, the upper (001) face of Si under HfO₂", "note": "In HSE06 and r²SCAN the H that is given off ends bonded to Si93, and not as a free atom. In HSE06 the program warned that an end may lie above its minimum, which would make the barrier from it too low. In HSE06 the path passes a well of at least 0.25 eV, so it is more than one step, and only one of its tops was climbed. In HSE06 the path dips at least 0.12 eV under its end on that side of the top, so the barrier from that dip is higher.", "HSE06": 0.76, "HISS": 0.75, "LC-ωPBE": 0.73, "r²SCAN": 0.71, "r²SCAN+rVV10": 0.7, "RPBE": 0.82}, {"member": "a dangling bond on Si, backed by two Si and one O, at H122, 0.6 Å into the Si from interface 2, the lower (001) face of Si under HfO₂", "note": "In HSE06 and r²SCAN the H that is given off ends bonded to Si10, and not as a free atom.", "HSE06": 0.73, "HISS": 0.74, "LC-ωPBE": 0.72, "r²SCAN": 0.68, "r²SCAN+rVV10": 0.68, "RPBE": 0.74}], "agreement": {"margin": 0.05, "all methods": {"on_each_member's_sign": {"agree": 4, "disagree": 0}, "on_each_pair's_order": {"agree": 5, "disagree": 0, "too_close_to_tell": 1}}, "HISS against HSE06": {"on_each_member's_sign": {"agree": 4, "disagree": 0}, "on_each_pair's_order": {"agree": 5, "disagree": 0, "too_close_to_tell": 1}, "mean_difference": 0.0225, "mean_absolute_difference_as_percent_of_the_mean_size": 3.3, "mean_absolute_difference_in_changes_between_members_as_percent_of_their_mean_size": 28.1}, "LC-ωPBE against HSE06": {"on_each_member's_sign": {"agree": 4, "disagree": 0}, "on_each_pair's_order": {"agree": 5, "disagree": 0, "too_close_to_tell": 1}, "mean_difference": 0.0, "mean_absolute_difference_as_percent_of_the_mean_size": 3.6, "mean_absolute_difference_in_changes_between_members_as_percent_of_their_mean_size": 29.2}, "r²SCAN against HSE06": {"on_each_member's_sign": {"agree": 4, "disagree": 0}, "on_each_pair's_order": {"agree": 5, "disagree": 0, "too_close_to_tell": 1}, "mean_difference": -0.015, "mean_absolute_difference_as_percent_of_the_mean_size": 4.2, "mean_absolute_difference_in_changes_between_members_as_percent_of_their_mean_size": 31.3}, "r²SCAN+rVV10 against HSE06": {"on_each_member's_sign": {"agree": 4, "disagree": 0}, "on_each_pair's_order": {"agree": 5, "disagree": 0, "too_close_to_tell": 1}, "mean_difference": -0.01, "mean_absolute_difference_as_percent_of_the_mean_size": 5.4, "mean_absolute_difference_in_changes_between_members_as_percent_of_their_mean_size": 43.8}, "RPBE against HSE06": {"on_each_member's_sign": {"agree": 4, "disagree": 0}, "on_each_pair's_order": {"agree": 5, "disagree": 0, "too_close_to_tell": 1}, "mean_difference": 0.045, "mean_absolute_difference_as_percent_of_the_mean_size": 5.4, "mean_absolute_difference_in_changes_between_members_as_percent_of_their_mean_size": 39.6}}}, {"quantity": "the reverse barrier, in eV", "methods_and_checks": ["Plane-wave PAW DFT, with waves that fade out about a cutoff of 510 eV and end at 561, the one k-point (¼, ¼, ¼) and 0.01 eV of Gaussian smearing. A learned potential proposed each route, and r²SCAN and HSE06 each relaxed its ends and its elastic band, unless a member's note says otherwise. The other hybrids are single points on HSE06's path, and the other functionals on r²SCAN's. Each member has its own lowest route, so the partner atoms can differ, as well as what the series changes. A route has a start and an end. Each is this route's own local minimum, with the reactants or the products side by side, and their lowest form can lie well under it. A site alone was relaxed once from the clean stack's structure, with no search for lower forms. Against 10 measured activation energies of H₂'s reaction with dangling bonds and of the H's loss, with zero-point terms, HSE06 was 0.35 eV off on average (16% of their size). That missed our marks, but beat predicting no change between like cases. The others' mean misses were: HISS 0.36 eV (17%), r²SCAN 0.39 eV (18%). At the Si and Ge of a channel, its barriers counted from H₂ in the gas were on average 0.33 eV too low (21%), and its energies to free an H atom 0.48 eV too high (18%). Some of the measured barriers count from H₂ dissolved in the oxide, which could move that first error by 0.1 eV (6%) either way. Those are all in Si, SiGe, SiC or SiO₂, and no other material's, passivant's or step's energy was checked."], "members": [{"member": "a dangling bond on Si, backed by three Si, at H111, 0.6 Å into the Si from interface 1, the upper (001) face of Si under HfO₂", "note": "In HSE06 and r²SCAN the H that is given off ends bonded to Si99 and Si100, and not as a free atom.", "HSE06": 0.75, "HISS": 0.76, "LC-ωPBE": 0.72, "r²SCAN": 0.74, "r²SCAN+rVV10": 0.71, "RPBE": 0.75}, {"member": "a dangling bond on Si, backed by three Si, at H124, 0.7 Å into the Si from interface 2, the lower (001) face of Si under HfO₂", "note": "In HSE06 the step between the relaxed ends differs from its name, as Si6–Si14 also breaks. In HSE06 and r²SCAN the H that is given off ends bonded to Si6 and Hf169, and not as a free atom. The two paths differ in whether Si6–Si14 changes, so some of the functionals' spread may come from that.", "HSE06": 0.87, "HISS": 0.89, "LC-ωPBE": 0.84, "r²SCAN": 0.94, "r²SCAN+rVV10": 0.95, "RPBE": 0.98}, {"member": "a dangling bond on Si, backed by two Si and one O, at H122, 0.6 Å into the Si from interface 2, the lower (001) face of Si under HfO₂", "note": "In HSE06 and r²SCAN the H that is given off ends bonded to Si10, and not as a free atom.", "HSE06": 0.74, "HISS": 0.69, "LC-ωPBE": 0.63, "r²SCAN": 0.71, "r²SCAN+rVV10": 0.69, "RPBE": 0.8}], "agreement": {"margin": 0.05, "all methods": {"on_each_member's_sign": {"agree": 3, "disagree": 0}, "on_each_pair's_order": {"agree": 2, "disagree": 0, "too_close_to_tell": 1}}, "HISS against HSE06": {"on_each_member's_sign": {"agree": 3, "disagree": 0}, "on_each_pair's_order": {"agree": 2, "disagree": 0, "too_close_to_tell": 1}, "mean_difference": -0.00667, "mean_absolute_difference_as_percent_of_the_mean_size": 3.4, "mean_absolute_difference_in_changes_between_members_as_percent_of_their_mean_size": 53.8}, "LC-ωPBE against HSE06": {"on_each_member's_sign": {"agree": 3, "disagree": 0}, "on_each_pair's_order": {"agree": 2, "disagree": 0, "too_close_to_tell": 1}, "mean_difference": -0.0567, "mean_absolute_difference_as_percent_of_the_mean_size": 7.2, "mean_absolute_difference_in_changes_between_members_as_percent_of_their_mean_size": 61.5}, "r²SCAN against HSE06": {"on_each_member's_sign": {"agree": 3, "disagree": 0}, "on_each_pair's_order": {"agree": 2, "disagree": 0, "too_close_to_tell": 1}, "mean_difference": 0.01, "mean_absolute_difference_as_percent_of_the_mean_size": 4.7, "mean_absolute_difference_in_changes_between_members_as_percent_of_their_mean_size": 76.9}, "r²SCAN+rVV10 against HSE06": {"on_each_member's_sign": {"agree": 3, "disagree": 0}, "on_each_pair's_order": {"agree": 2, "disagree": 0, "too_close_to_tell": 1}, "mean_difference": -0.00333, "mean_absolute_difference_as_percent_of_the_mean_size": 7.2, "mean_absolute_difference_in_changes_between_members_as_percent_of_their_mean_size": 100.0}, "RPBE against HSE06": {"on_each_member's_sign": {"agree": 3, "disagree": 0}, "on_each_pair's_order": {"agree": 2, "disagree": 0, "too_close_to_tell": 1}, "mean_difference": 0.0567, "mean_absolute_difference_as_percent_of_the_mean_size": 7.2, "mean_absolute_difference_in_changes_between_members_as_percent_of_their_mean_size": 84.6}}}, {"quantity": "the reaction energy, in eV", "methods_and_checks": ["Plane-wave PAW DFT, with waves that fade out about a cutoff of 510 eV and end at 561, the one k-point (¼, ¼, ¼) and 0.01 eV of Gaussian smearing. A learned potential proposed each route, and r²SCAN and HSE06 each relaxed its ends and its elastic band, unless a member's note says otherwise. The other hybrids are single points on HSE06's path, and the other functionals on r²SCAN's. Each member has its own lowest route, so the partner atoms can differ, as well as what the series changes. A route has a start and an end. Each is this route's own local minimum, with the reactants or the products side by side, and their lowest form can lie well under it. A site alone was relaxed once from the clean stack's structure, with no search for lower forms. Against 10 measured activation energies of H₂'s reaction with dangling bonds and of the H's loss, with zero-point terms, HSE06 was 0.35 eV off on average (16% of their size). That missed our marks, but beat predicting no change between like cases. The others' mean misses were: HISS 0.36 eV (17%), r²SCAN 0.39 eV (18%). At the Si and Ge of a channel, its barriers counted from H₂ in the gas were on average 0.33 eV too low (21%), and its energies to free an H atom 0.48 eV too high (18%). Some of the measured barriers count from H₂ dissolved in the oxide, which could move that first error by 0.1 eV (6%) either way. Those are all in Si, SiGe, SiC or SiO₂, and no other material's, passivant's or step's energy was checked."], "members": [{"member": "a dangling bond on Si, backed by three Si, at H111, 0.6 Å into the Si from interface 1, the upper (001) face of Si under HfO₂", "note": "In HSE06 and r²SCAN the H that is given off ends bonded to Si99 and Si100, and not as a free atom.", "HSE06": 0.27, "HISS": 0.34, "LC-ωPBE": 0.36, "r²SCAN": 0.3, "r²SCAN+rVV10": 0.32, "RPBE": 0.26}, {"member": "a dangling bond on Si, backed by three Si, at H124, 0.7 Å into the Si from interface 2, the lower (001) face of Si under HfO₂", "note": "In HSE06 the step between the relaxed ends differs from its name, as Si6–Si14 also breaks. In HSE06 and r²SCAN the H that is given off ends bonded to Si6 and Hf169, and not as a free atom. The two paths differ in whether Si6–Si14 changes, so some of the functionals' spread may come from that.", "HSE06": -0.03, "HISS": -0.03, "LC-ωPBE": -0.01, "r²SCAN": -0.06, "r²SCAN+rVV10": -0.04, "RPBE": -0.02}, {"member": "a dangling bond on Si, backed by two Si and one O, at H122, 0.6 Å into the Si from interface 2, the lower (001) face of Si under HfO₂", "note": "In HSE06 and r²SCAN the H that is given off ends bonded to Si10, and not as a free atom.", "HSE06": -0.01, "HISS": 0.05, "LC-ωPBE": 0.09, "r²SCAN": -0.02, "r²SCAN+rVV10": -0.01, "RPBE": -0.05}], "agreement": {"margin": 0.05, "all methods": {"on_each_member's_sign": {"agree": 1, "disagree": 0, "too_close_to_tell": 2}, "on_each_pair's_order": {"agree": 2, "disagree": 0, "too_close_to_tell": 1}}, "HISS against HSE06": {"on_each_member's_sign": {"agree": 1, "disagree": 0, "too_close_to_tell": 2}, "on_each_pair's_order": {"agree": 2, "disagree": 0, "too_close_to_tell": 1}, "mean_difference": 0.0433, "mean_absolute_difference_as_percent_of_the_mean_size": 41.9, "mean_absolute_difference_in_changes_between_members_as_percent_of_their_mean_size": 23.3}, "LC-ωPBE against HSE06": {"on_each_member's_sign": {"agree": 1, "disagree": 0, "too_close_to_tell": 2}, "on_each_pair's_order": {"agree": 2, "disagree": 0, "too_close_to_tell": 1}, "mean_difference": 0.07, "mean_absolute_difference_as_percent_of_the_mean_size": 67.7, "mean_absolute_difference_in_changes_between_members_as_percent_of_their_mean_size": 26.7}, "r²SCAN against HSE06": {"on_each_member's_sign": {"agree": 1, "disagree": 0, "too_close_to_tell": 2}, "on_each_pair's_order": {"agree": 2, "disagree": 0, "too_close_to_tell": 1}, "mean_difference": -0.00333, "mean_absolute_difference_as_percent_of_the_mean_size": 22.6, "mean_absolute_difference_in_changes_between_members_as_percent_of_their_mean_size": 20.0}, "r²SCAN+rVV10 against HSE06": {"on_each_member's_sign": {"agree": 1, "disagree": 0, "too_close_to_tell": 2}, "on_each_pair's_order": {"agree": 2, "disagree": 0, "too_close_to_tell": 1}, "mean_difference": 0.0133, "mean_absolute_difference_as_percent_of_the_mean_size": 19.4, "mean_absolute_difference_in_changes_between_members_as_percent_of_their_mean_size": 20.0}, "RPBE against HSE06": {"on_each_member's_sign": {"agree": 1, "disagree": 0, "too_close_to_tell": 2}, "on_each_pair's_order": {"agree": 2, "disagree": 0, "too_close_to_tell": 1}, "mean_difference": -0.0133, "mean_absolute_difference_as_percent_of_the_mean_size": 19.4, "mean_absolute_difference_in_changes_between_members_as_percent_of_their_mean_size": 16.7}}}, {"quantity": "the top's height over the separated reactants, with the site neutral, any molecule in the gas and any carrier at the band edge of Si, in eV", "methods_and_checks": ["Plane-wave PAW DFT, with waves that fade out about a cutoff of 510 eV and end at 561, the one k-point (¼, ¼, ¼) and 0.01 eV of Gaussian smearing. A learned potential proposed each route, and r²SCAN and HSE06 each relaxed its ends and its elastic band, unless a member's note says otherwise. The other hybrids are single points on HSE06's path, and the other functionals on r²SCAN's. Each member has its own lowest route, so the partner atoms can differ, as well as what the series changes. A route has a start and an end. Each is this route's own local minimum, with the reactants or the products side by side, and their lowest form can lie well under it. A site alone was relaxed once from the clean stack's structure, with no search for lower forms. Against 10 measured activation energies of H₂'s reaction with dangling bonds and of the H's loss, with zero-point terms, HSE06 was 0.35 eV off on average (16% of their size). That missed our marks, but beat predicting no change between like cases. The others' mean misses were: HISS 0.36 eV (17%), r²SCAN 0.39 eV (18%). At the Si and Ge of a channel, its barriers counted from H₂ in the gas were on average 0.33 eV too low (21%), and its energies to free an H atom 0.48 eV too high (18%). Some of the measured barriers count from H₂ dissolved in the oxide, which could move that first error by 0.1 eV (6%) either way. Those are all in Si, SiGe, SiC or SiO₂, and no other material's, passivant's or step's energy was checked."], "members": [{"member": "a dangling bond on Si, backed by three Si, at H111, 0.6 Å into the Si from interface 1, the upper (001) face of Si under HfO₂", "note": "In HSE06 and r²SCAN the H that is given off ends bonded to Si99 and Si100, and not as a free atom.", "HSE06": 1.38, "HISS": 1.41, "LC-ωPBE": 1.42, "r²SCAN": 1.32, "r²SCAN+rVV10": 1.21, "RPBE": 1.65}, {"member": "a dangling bond on Si, backed by three Si, at H124, 0.7 Å into the Si from interface 2, the lower (001) face of Si under HfO₂", "note": "In HSE06 the step between the relaxed ends differs from its name, as Si6–Si14 also breaks. In HSE06 and r²SCAN the H that is given off ends bonded to Si6 and Hf169, and not as a free atom. The two paths differ in whether Si6–Si14 changes, so some of the functionals' spread may come from that.", "HSE06": 0.91, "HISS": 0.89, "LC-ωPBE": 0.87, "r²SCAN": 0.88, "r²SCAN+rVV10": 0.79, "RPBE": 1.26}, {"member": "a dangling bond on Si, backed by two Si and one O, at H113, 0.4 Å into the Si from interface 1, the upper (001) face of Si under HfO₂", "note": "In HSE06 and r²SCAN the H that is given off ends bonded to Si93, and not as a free atom. In HSE06 the program warned that an end may lie above its minimum, which would make the barrier from it too low. In HSE06 the path passes a well of at least 0.25 eV, so it is more than one step, and only one of its tops was climbed. In HSE06 the path dips at least 0.12 eV under its end on that side of the top, so the barrier from that dip is higher.", "HSE06": 1.0, "HISS": 0.95, "LC-ωPBE": 0.95, "r²SCAN": 0.89, "r²SCAN+rVV10": 0.78, "RPBE": 1.31}, {"member": "a dangling bond on Si, backed by two Si and one O, at H122, 0.6 Å into the Si from interface 2, the lower (001) face of Si under HfO₂", "note": "In HSE06 and r²SCAN the H that is given off ends bonded to Si10, and not as a free atom.", "HSE06": 0.99, "HISS": 0.95, "LC-ωPBE": 0.95, "r²SCAN": 0.88, "r²SCAN+rVV10": 0.77, "RPBE": 1.29}], "agreement": {"margin": 0.05, "all methods": {"on_each_member's_sign": {"agree": 4, "disagree": 0}, "on_each_pair's_order": {"agree": 3, "disagree": 0, "too_close_to_tell": 3}}, "HISS against HSE06": {"on_each_member's_sign": {"agree": 4, "disagree": 0}, "on_each_pair's_order": {"agree": 5, "disagree": 0, "too_close_to_tell": 1}, "mean_difference": -0.02, "mean_absolute_difference_as_percent_of_the_mean_size": 3.3, "mean_absolute_difference_in_changes_between_members_as_percent_of_their_mean_size": 18.3}, "LC-ωPBE against HSE06": {"on_each_member's_sign": {"agree": 4, "disagree": 0}, "on_each_pair's_order": {"agree": 5, "disagree": 0, "too_close_to_tell": 1}, "mean_difference": -0.0225, "mean_absolute_difference_as_percent_of_the_mean_size": 4.0, "mean_absolute_difference_in_changes_between_members_as_percent_of_their_mean_size": 19.0}, "r²SCAN against HSE06": {"on_each_member's_sign": {"agree": 4, "disagree": 0}, "on_each_pair's_order": {"agree": 3, "disagree": 0, "too_close_to_tell": 3}, "mean_difference": -0.0775, "mean_absolute_difference_as_percent_of_the_mean_size": 7.2, "mean_absolute_difference_in_changes_between_members_as_percent_of_their_mean_size": 20.4}, "r²SCAN+rVV10 against HSE06": {"on_each_member's_sign": {"agree": 4, "disagree": 0}, "on_each_pair's_order": {"agree": 3, "disagree": 0, "too_close_to_tell": 3}, "mean_difference": -0.182, "mean_absolute_difference_as_percent_of_the_mean_size": 17.1, "mean_absolute_difference_in_changes_between_members_as_percent_of_their_mean_size": 24.6}, "RPBE against HSE06": {"on_each_member's_sign": {"agree": 4, "disagree": 0}, "on_each_pair's_order": {"agree": 3, "disagree": 0, "too_close_to_tell": 3}, "mean_difference": 0.307, "mean_absolute_difference_as_percent_of_the_mean_size": 28.7, "mean_absolute_difference_in_changes_between_members_as_percent_of_their_mean_size": 17.6}}}, {"quantity": "the reaction energy between the separated reactants and products, in eV", "methods_and_checks": ["Plane-wave PAW DFT, with waves that fade out about a cutoff of 510 eV and end at 561, the one k-point (¼, ¼, ¼) and 0.01 eV of Gaussian smearing. A learned potential proposed each route, and r²SCAN and HSE06 each relaxed its ends and its elastic band, unless a member's note says otherwise. The other hybrids are single points on HSE06's path, and the other functionals on r²SCAN's. Each member has its own lowest route, so the partner atoms can differ, as well as what the series changes. A route has a start and an end. Each is this route's own local minimum, with the reactants or the products side by side, and their lowest form can lie well under it. A site alone was relaxed once from the clean stack's structure, with no search for lower forms. Against 10 measured activation energies of H₂'s reaction with dangling bonds and of the H's loss, with zero-point terms, HSE06 was 0.35 eV off on average (16% of their size). That missed our marks, but beat predicting no change between like cases. The others' mean misses were: HISS 0.36 eV (17%), r²SCAN 0.39 eV (18%). At the Si and Ge of a channel, its barriers counted from H₂ in the gas were on average 0.33 eV too low (21%), and its energies to free an H atom 0.48 eV too high (18%). Some of the measured barriers count from H₂ dissolved in the oxide, which could move that first error by 0.1 eV (6%) either way. Those are all in Si, SiGe, SiC or SiO₂, and no other material's, passivant's or step's energy was checked."], "members": [{"member": "a dangling bond on Si, backed by three Si, at H111, 0.6 Å into the Si from interface 1, the upper (001) face of Si under HfO₂", "note": "In HSE06 and r²SCAN the H that is given off ends bonded to Si99 and Si100, and not as a free atom.", "HSE06": 1.24, "HISS": 1.16, "LC-ωPBE": 1.1, "r²SCAN": 1.37, "r²SCAN+rVV10": 1.35, "RPBE": 1.51}, {"member": "a dangling bond on Si, backed by three Si, at H124, 0.7 Å into the Si from interface 2, the lower (001) face of Si under HfO₂", "note": "In HSE06 the step between the relaxed ends differs from its name, as Si6–Si14 also breaks. In HSE06 and r²SCAN the H that is given off ends bonded to Si6 and Hf169, and not as a free atom. The two paths differ in whether Si6–Si14 changes, so some of the functionals' spread may come from that.", "HSE06": 1.11, "HISS": 1.02, "LC-ωPBE": 0.94, "r²SCAN": 1.23, "r²SCAN+rVV10": 1.2, "RPBE": 1.37}, {"member": "a dangling bond on Si, backed by two Si and one O, at H113, 0.4 Å into the Si from interface 1, the upper (001) face of Si under HfO₂", "note": "In HSE06 and r²SCAN the H that is given off ends bonded to Si93, and not as a free atom. In HSE06 the program warned that an end may lie above its minimum, which would make the barrier from it too low. In HSE06 the path passes a well of at least 0.25 eV, so it is more than one step, and only one of its tops was climbed. In HSE06 the path dips at least 0.12 eV under its end on that side of the top, so the barrier from that dip is higher.", "HSE06": 0.93, "HISS": 0.85, "LC-ωPBE": 0.81, "r²SCAN": 1.04, "r²SCAN+rVV10": 1.01, "RPBE": 1.18}, {"member": "a dangling bond on Si, backed by two Si and one O, at H122, 0.6 Å into the Si from interface 2, the lower (001) face of Si under HfO₂", "note": "In HSE06 and r²SCAN the H that is given off ends bonded to Si10, and not as a free atom.", "HSE06": 0.96, "HISS": 0.87, "LC-ωPBE": 0.83, "r²SCAN": 1.06, "r²SCAN+rVV10": 1.03, "RPBE": 1.19}], "agreement": {"margin": 0.05, "all methods": {"on_each_member's_sign": {"agree": 4, "disagree": 0}, "on_each_pair's_order": {"agree": 5, "disagree": 0, "too_close_to_tell": 1}}, "HISS against HSE06": {"on_each_member's_sign": {"agree": 4, "disagree": 0}, "on_each_pair's_order": {"agree": 5, "disagree": 0, "too_close_to_tell": 1}, "mean_difference": -0.085, "mean_absolute_difference_as_percent_of_the_mean_size": 8.0, "mean_absolute_difference_in_changes_between_members_as_percent_of_their_mean_size": 3.7}, "LC-ωPBE against HSE06": {"on_each_member's_sign": {"agree": 4, "disagree": 0}, "on_each_pair's_order": {"agree": 5, "disagree": 0, "too_close_to_tell": 1}, "mean_difference": -0.14, "mean_absolute_difference_as_percent_of_the_mean_size": 13.2, "mean_absolute_difference_in_changes_between_members_as_percent_of_their_mean_size": 14.8}, "r²SCAN against HSE06": {"on_each_member's_sign": {"agree": 4, "disagree": 0}, "on_each_pair's_order": {"agree": 5, "disagree": 0, "too_close_to_tell": 1}, "mean_difference": 0.115, "mean_absolute_difference_as_percent_of_the_mean_size": 10.8, "mean_absolute_difference_in_changes_between_members_as_percent_of_their_mean_size": 9.3}, "r²SCAN+rVV10 against HSE06": {"on_each_member's_sign": {"agree": 4, "disagree": 0}, "on_each_pair's_order": {"agree": 5, "disagree": 0, "too_close_to_tell": 1}, "mean_difference": 0.0875, "mean_absolute_difference_as_percent_of_the_mean_size": 8.3, "mean_absolute_difference_in_changes_between_members_as_percent_of_their_mean_size": 12.0}, "RPBE against HSE06": {"on_each_member's_sign": {"agree": 4, "disagree": 0}, "on_each_pair's_order": {"agree": 5, "disagree": 0, "too_close_to_tell": 1}, "mean_difference": 0.252, "mean_absolute_difference_as_percent_of_the_mean_size": 23.8, "mean_absolute_difference_in_changes_between_members_as_percent_of_their_mean_size": 12.0}}}]}